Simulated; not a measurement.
{"formula": "Cs2CuAmCl6", "space_group": "Fm-3m", "property": "orbital make-up of the electronic states", "method": {"name": "r²SCAN+rVV10, with Löwdin's projections of the states", "program": "our DFT code", "known_error": "In our tests on 61 crystals, our DFT code and VASP agreed within 0.05 eV on a centre and 1 point on a share nine times in ten, but another choice of orbitals often changes a share by 10 to 60% of itself, and typically moves a centre by 0.1 eV, or by 0.3 for an early metal's d and 0.7 for a metal's p."}, "notes": ["Our DFT code projects the states on free atoms' orbitals, made orthogonal by Löwdin's method, and our own script averages over energy, so counts and shares are approximate.", "A shell's centre is the mean energy of the middle 80% of its filled states, over all its element's atoms, and its marks are the means around their 10% and 90% points. Its count includes its share of the bonds, so a formally empty shell has one too.", "Energies are from the Fermi level, and states are counted down to −12 eV, or −17 for Cs 5p, Am 6d and Cl 3p. A shell may have gaps between its marks, so its centre is a mean and needn't be a level. Weight in a distant band can pull a mark far out, and the centre too.", "In reality the 5f states of Am are much changed by spin–orbit coupling and by correlation, which are left out, so their figures are only a rough guide.", "Densities of states are of both spins, and are converged to about 5%, except beside narrow peaks and in dips. Those at the Fermi level are averaged over about 0.1 eV, so beside a steep edge they take in its tail.", "The empty d shell of Cs isn't projected on, though those of Ca, Sr and Ba are. So the other atoms' figures take in part of that weight, and can read up to about a fifth higher than they would beside one of those three.", "The rest of the states lies in shells that aren't named, such as most elements' outer s, or in no orbital, as between the atoms. Most metals' empty p shells aren't projected on, so their neighbours' counts and shares take in part of that weight.", "The d shell of Am is wide enough to take in part of the neighbours' states, so its weight in the filled states and at the Fermi level can be too high.", "These states are calculated without spin–orbit coupling, which would split Cs 5p.", "The remaining notes are on the crystal's structure and ground state.", "Nearly all the compounds of Am from which the hull is built are copies of like elements' compounds, so a missing competing phase is likelier than usual.", "r²SCAN binds monovalent Cu in halides too weakly against divalent Cu and the metal, by 0.3 to 0.5 eV for each Cu atom in our tests against measurement. So it makes the real CuCl, CuBr and CuI unstable, and halides with less Cu too stable.", "A partly filled 5f shell has several states in r²SCAN, and a calculation can end in one that is up to 0.1 eV per atom above the lowest, with another gap and another ranking of the magnetic orders. In our tests against measurement, r²SCAN bound trivalent americium too weakly, by about 0.8 eV for each Am atom, and tetravalent by 0.4. So it can make americium divalent where it really isn't.", "The ground state's moments on americium are the spins alone, without the orbital moments that spin–orbit coupling brings. In trivalent americium, the usual kind, the orbital moment cancels the spin, so americium may really have no moment.", "r²SCAN puts the filled 5f levels of americium too high and the empty ones too low, which can close a gap, and then makes its magnetic order unreliable.", "Without a U, r²SCAN+rVV10 can turn an insulating oxide or halide with moments into a metal.", "r²SCAN+rVV10 can give a metal moments that are too large, or that the real one lacks, and can choose the wrong order."], "caution": "The crystal's structure or ground state is in some doubt; see the notes after the results.", "structure": {"cell": {"a": 10.426}, "sites": [["Cs", "8c", 0.25, 0.25, 0.25], ["Cu", "4a", 0, 0, 0], ["Am", "4b", 0.5, 0.5, 0.5], ["Cl", "24e", 0.2391, 0, 0]], "relaxed_in": "r²SCAN+rVV10", "starting_structure": "a guess, made by putting other elements into another crystal's structure, with its cell estimated from like compounds, by learned potentials and a fit to DFT's volumes"}, "values": {"filled_shells": {"Cs 5p": {"electrons_per_atom": 6.0, "centre_eV": -8.31, "lower_mark_eV": -8.4, "upper_mark_eV": -8.0}, "Cu 3d": {"electrons_per_atom": 9.7, "centre_eV": -1.28, "lower_mark_eV": -3.3, "upper_mark_eV": -0.6}, "Am 6d": {"electrons_per_atom": 1.8, "centre_eV": null, "lower_mark_eV": null, "upper_mark_eV": -3.0}, "Am 5f": {"electrons_per_atom": 6.5, "centre_eV": -0.79, "lower_mark_eV": -2.0, "upper_mark_eV": -0.4}, "Cl 3p": {"electrons_per_atom": 5.5, "centre_eV": -3.72, "lower_mark_eV": -5.0, "upper_mark_eV": -2.6}}, "states_at_the_fermi_level_per_eV_per_atom": 0.39, "mean_states_per_eV_per_atom_in_ranges_from_the_fermi_level": {"−1.5 to 0 eV": 1.07, "−0.3 to 0 eV": 0.32, "0 to 0.3 eV": 0.31, "0 to 1.5 eV": 0.065}, "shares_at_the_fermi_level_percent": {"Am 5f": 57, "Cu 3d": 24, "Cl 3p": 16, "the rest": 2}, "states_at_the_fermi_level_per_eV_per_atom_of_its_element": {"Cu 3d": 0.96, "Am 6d": 0.015, "Am 5f": 2.25, "Cl 3p": 0.1}}, "ground_state": {"method": "r²SCAN+rVV10", "program": "our DFT code", "energy_above_hull_meV_per_atom": 11, "magnetic_order": "ferromagnetic"}, "notes_on_the_results": {"notes": ["Part of Am 6d lies far down, among the s bands, which pull its lower mark down to −16.0 eV, and can pull its centre too, which comes out at −6.98 eV, so neither is given as a value.", "Within 1.5 eV of the Fermi level the density of states, per eV and atom and averaged over about 0.1 eV, is highest (2.56) at −1.30 eV. It stays above half of that from −1.43 to −1.23 eV. Within 1.5 eV of the Fermi level it is lowest (0.000) at the upper end of that range.", "The remaining notes are on the crystal's structure and ground state.", "A distortion to a lower symmetry strains the crystal by up to 0.7% and shifts atoms by up to 0.02 Å, which is averaged out in the structure that is given."]}, "run_times": {"this_property": ["Our DFT code, r²SCAN+rVV10 single point with density of states (10 atoms, 6×6×6 k-mesh, 11×11×11 k-mesh for the density of states, spin-polarised): 66 s on 16 vCPUs (Intel Xeon)."]}}